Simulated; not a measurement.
{"formula": "ThNp2F11", "space_group": "Ibam", "property": "orbital make-up of the electronic states", "method": {"name": "r²SCAN+U (U = 1 eV on Np), with Löwdin's projections of the states", "program": "dft", "known_error": "We haven't tested it with a U on an f shell, and without a U another choice of orbitals often changes a share by 10 to 60% of itself, and typically moves a centre by 0.1 eV, or by 0.3 for an early metal's d and 0.7 for a metal's p."}, "notes": ["The DFT code projects the states on free atoms' orbitals, made orthogonal by Löwdin's method, and our own script averages over energy, so counts and shares are approximate.", "A shell's centre is the mean energy of the middle 80% of its filled states, over all its element's atoms, and its marks are the means around their 10% and 90% points. Its count includes its share of the bonds, so a formally empty shell has one too.", "What a shell has below the lowest energy that is counted, as in the 2s bands of N, O and F, is left out, so its count can be short.", "Energies are from the Fermi level, and states are counted down to −12 eV. A shell may have gaps between its marks, so its centre is a mean and needn't be a level. Weight in a distant band can pull a mark far out, and the centre too.", "The U lowers the filled states of the shell that it acts on and raises the empty ones, so these figures depend on its size.", "In reality the 5f states of Np are much changed by spin–orbit coupling and by correlation, which are left out, so their figures are only a rough guide.", "Densities of states are of both spins, and are converged to about 5%, except beside narrow peaks and in dips. Those at the Fermi level are averaged over about 0.1 eV, so beside a steep edge they take in its tail.", "The rest of the states lies in shells that aren't named, such as most elements' outer s, or in no orbital, as between the atoms. Most metals' empty p shells aren't projected on, so their neighbours' counts and shares take in part of that weight.", "The d shells of Th and Np are wide enough to take in part of the neighbours' states, so their weight in the filled states and at the Fermi level can be too high.", "The f shell of Th is empty in the free atom, so its count is mixed in from other states, and its weight in the filled states and at the Fermi level depends much on the projection.", "These states are calculated without spin–orbit coupling, which would split Th 5f and Th 6d.", "The remaining notes are on the crystal's structure and ground state.", "The ground state's moments on neptunium are the spins alone, without the orbital moments that spin–orbit coupling brings. The real moments on neptunium, and their order, may be quite different, or they may vanish.", "r²SCAN+U can choose the wrong magnetic order, or give one to a crystal that really has none."], "caution": "The crystal's structure or ground state is in some doubt; see the notes after the results.", "values": {"filled_shells": {"Th 6d": {"electrons_per_atom": 1.1, "centre_eV": -6.68, "lower_mark_eV": -7.3, "upper_mark_eV": -5.7}, "Th 5f": {"electrons_per_atom": 0.5, "centre_eV": -5.82, "lower_mark_eV": -6.8, "upper_mark_eV": -5.1}, "Np 6d": {"electrons_per_atom": 1.0, "centre_eV": -6.43, "lower_mark_eV": -7.2, "upper_mark_eV": -5.3}, "Np 5f": {"electrons_per_atom": 3.8, "centre_eV": -1.51, "lower_mark_eV": -4.7, "upper_mark_eV": -0.5}, "F 2p": {"electrons_per_atom": 5.5, "centre_eV": -5.61, "lower_mark_eV": -6.9, "upper_mark_eV": -4.7}}, "states_at_the_fermi_level_per_eV_per_atom": 0.37, "mean_states_per_eV_per_atom_in_ranges_from_the_fermi_level": {"−1.5 to 0 eV": 0.31, "−0.3 to 0 eV": 0.23, "0 to 0.3 eV": 0.24, "0 to 1.5 eV": 0.049}, "shares_at_the_fermi_level_percent": {"Np 5f": 92, "F 2p": 6, "Np 6d": 1, "the rest": 1}, "states_at_the_fermi_level_per_eV_per_atom_of_its_element": {"Th 6d": 0.005, "Th 5f": 0.007, "Np 6d": 0.019, "Np 5f": 2.39, "F 2p": 0.028}}, "structure": {"cell": {"a": 8.412, "b": 10.736, "c": 11.338}, "sites": [["Th", "4a", 0, 0, 0.25], ["Np", "8j", 0.1411, 0.3197, 0], ["F", "4d", 0.5, 0, 0], ["F", "8j", 0.1309, 0.7162, 0], ["F", "16k", 0.0891, 0.171, 0.1413], ["F", "16k", 0.2163, 0.0681, 0.3631]], "relaxed_in": "r²SCAN+U (U = 1 eV on Np)", "starting_structure": "a calculated one from the Alexandria database"}, "ground_state": {"method": "r²SCAN+U", "program": "dft", "energy_above_hull_meV_per_atom": 64, "magnetic_order": "ferromagnetic", "kind_of_order_is_decided_in_this_method": false}, "notes_on_the_results": {"notes": ["Within 1.5 eV of the Fermi level the density of states, per eV and atom and averaged over about 0.1 eV, is highest (1.38) at −1.25 eV. It stays above half of that from −1.43 to −1.18 eV. Unaveraged, it is under 0.002, as in a gap or a very light band, from about +0.18 to +1.58 eV.", "The remaining notes are on the crystal's structure and ground state.", "The magnetic order is undecided, since the lowest states are too close to rank with confidence.", "The electrons with a U may settle in several states, and this is the lowest that a search found in this cell.", "The ground state's Fermi level lies about 0.2 eV above a gap of about 1.0 eV, with 2 electrons between them for every 28 atoms, and about 0.1 eV below a gap of about 1.5 eV, with 2 holes between them for every 28 atoms.", "The crystal comes out as a metal with its U, which suits insulators: a U favours moments, and an order of charges or orbitals that would open a gap can be missed."]}, "run_times": {"this_property": ["r²SCAN+U single point with density of states (28 atoms, 6×6×6 k-mesh, 10×10×10 k-mesh for the density of states, spin-polarised): 6.5 min on 16 vCPUs (Intel Xeon)."]}}